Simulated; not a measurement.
{"formula": "TiPd", "space_group": "Pmma", "property": "a calculation that gave no result", "of": {"calculation": "magnetocrystalline anisotropy", "settings": {"functional": "r2SCAN", "self-consistent": false}}, "method": {"name": "magnetocrystalline anisotropy, for the crystal as relaxed in r²SCAN", "program": "dft"}, "notes": ["The remaining notes are on the crystal's structure and ground state.", "A real form can lie above another if it is made at high pressure or temperature. DFT can also misrank two forms, as r²SCAN puts rutile above anatase, and hcp Co above bcc.", "r²SCAN can give a metal moments that are too large, or that the real one lacks, and can choose the wrong order."], "caution": "The crystal's structure or ground state is in some doubt; see the notes after the results.", "structure": {"cell": {"a": 4.508, "b": 2.837, "c": 4.856}, "sites": [["Ti", "2e", 0.25, 0, 0.1934], ["Pd", "2f", 0.25, 0.5, 0.6822]], "relaxed_in": "r²SCAN", "starting_structure": "a calculated one from the Materials Project"}, "ground_state": {"method": "r²SCAN", "program": "dft", "energy_above_hull_meV_per_atom": 6, "magnetic_order": "antiferromagnetic", "kind_of_order_is_decided_in_this_method": false}, "notes_on_the_results": {"notes": ["The anisotropy is not settled, since the spins' response to spin–orbit coupling could not be solved.", "The remaining notes are on the crystal's structure and ground state.", "The crystal lies 6 meV per atom above another structure of this formula, one built by analogy in space group P31m.", "The magnetic order is undecided, since the lowest states are too close to rank with confidence."]}, "run_times": {"this_calculation": ["r²SCAN single point with force-theorem magnetic anisotropy, stopped by an error (8 atoms, 320 k-points, spin-polarised): 17 s on 16 vCPUs (AMD EPYC)."]}}